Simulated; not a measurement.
{"film": "amorphous In–Mg oxide (In:Mg = 5:1)", "defect": "one added H", "series": "Added H atoms in amorphous In–Mg oxide (In:Mg = 5:1), from site to site", "method": "Plane-wave PAW DFT in our DFT code, at the one k-point (¼, ¼, ¼) and at the film's own fixed lattice. r²SCAN found the structures, with the middle of a smooth cutoff at 330 eV in the searches and then at 540 eV. HSE06, DD-PBE0 and HISS are single points at those structures, at 510 eV. DD-PBE0 has 1/ε∞ = 0.254 of exact exchange, by the film's calculated ε∞, and HISS is a double range-separated hybrid. An even number of electrons was relaxed without spin, and then tested for a lower magnetic state in r²SCAN, but in the hybrids only at saddles with a narrow gap. \"HSE06, relaxed\" is no single point, but has each structure converged again in HSE06. At each charge DFT relaxed starting structures about the site, and for a full shell that stayed there a learned potential proposed more. The lowest form at the site was taken, which needn't be the lowest in the cell. Where hops were searched, it then settled, step by step, into any lower minimum that it reaches with its electrons kept, either over less than 0.2 eV or, if that minimum is no hop away, by a way no higher than its lowest hop. Values are for the settled form unless they say otherwise. H was searched throughout one sphere, of radius 3.5 Å about an O, so its forms lie at different places. At +1 it's a hydroxyl. At −1 it was searched as H⁻ on metal, and separately as a hydroxyl beside two electrons that metals trap within 4.2 Å of the H, and a level takes the lower of those in each method unless it says otherwise. That second search mostly began by drawing two metals together as the O between them made way, or by making room for a lone pair on any Sn, Sb or Ge. It had no learned potential, hops or settling, so how fast its form arises is unknown, and charge 0 wasn't started from it. A hop moves an O or H by over 1.5 Å to another site, or changes what an H is bonded to. It keeps any trapped electrons at every minimum and saddle on its way, and in r²SCAN has a barrier back of at least 0.15 eV. Its barrier is r²SCAN's highest saddle over the start, with no zero-point energy or correction for images. Where it has several, those within 0.1 eV of that one were tested too, and some lower ones, as where its prefactor is large. Its rate adds the waiting time over any of them that lengthens the wait by a quarter or more in some method. An untested one may still be the slowest. A rate is along that one way, and counts no time in any minimum but the start. A hop's end may fall further. A single hop may be undone, so these aren't the activation energies of diffusion. Climbing-image nudged elastic bands (NEBs) ran towards the likeliest neighbouring minima. A saddle was sought at each hump, and any that converged was relaxed down both sides, until saddles, or NEBs with no hump, joined the two ends, or a few rounds had run. The lowest hops found are given, with each sort of end in turn. Rates are from harmonic transition-state theory with quantum modes and no thermal expansion, times Skodje and Truhlar's tunnelling factor for a parabolic barrier. A prefactor is one saddle's rate divided by exp(−barrier/kT), so it includes the zero-point energy, which the barrier leaves out. Every method's rate has r²SCAN's prefactor, in which any other mode within 15 cm⁻¹ of zero counts as 15. The modes are the whole cell's, at the lower cutoff. Structures and charges are r²SCAN's. A metal counts as bonded to O and to H within 2.65 and 2.45 Å for In and 2.65 and 2.45 Å for Mg. A bond to O is broken or made if it passes that by 0.15 Å on both sides. Coordinates are in Å from the O, the vacant site, the H or the middle of two H.", "film's_making": "The film is modelled by 6 cubic and periodic cells of 145 atoms, with no surface and no hydrogen of their own. They're fully oxidised (In at +3, Mg at +2), so no cation dopes them, and they have no carriers. A learned potential cooled each from a melt, at 30 K/ps from 1,900 to 700 K, at no pressure. Its cations began mixed at random, and cells so small can't show whether they would separate. 2 more of this film's cells were dropped for beginning to crystallise. r²SCAN relaxed the cells to zero pressure, though a cube keeps a shear stress, mostly of 1 to 2 GPa, and aged them: it put a vacancy (neutral, and +2) or a proton at each O, or a hydride beside each metal atom, relaxed, undid that and relaxed again, and kept forms that were over 0.04 eV lower with no O–O or metal–metal bond. A wider search can still find lower ones. A sputtered or ALD film isn't made so, and its structure may differ.", "known_errors": "A random sample of defects was repeated, across some tens of amorphous oxides of In or Sn with various other cations. At the same structures, 55 r²SCAN barriers differed in VASP by 0.04 eV (root mean square; 5% of their mean). Against the RPA at the same structures, 227 barriers differed by 14% of their mean in r²SCAN, 8% in HSE06, 7% in DD-PBE0 and 18% in HISS (root mean squares). On average r²SCAN's were 7% lower, and HISS's 7% higher. The following tests are of the same methods in amorphous In–Ga–Zn oxides, and not in this film. At 34 sites r²SCAN's search was repeated with twice the effort and another seed. Of their 50 lowest barriers, 37 stayed within 0.05 eV. The rest moved by a median of 24%, and three several-fold, mostly as the defect began in another form. At the full cutoff and with opposite finite differences, 12 hops' r²SCAN prefactors moved by 0.08 of a decade (root mean square; 20%), but the harmonic approximation itself wasn't tested. Converged again in cells eight times as large, in r²SCAN at the lower cutoff, 61 barriers moved by 0.10 eV (root mean square; 12% of their mean), and most where the defect rearranges the film widely. Nine more had saddles whose filled level lay over r²SCAN's conduction edge or within 0.3 eV of it, and at least four of those ionised. Even with their electrons kept at the defect, the nine fell by 25% on average (17% in HSE06 at those structures), and two by over 75%. ", "lab_check": "Nothing that this method gives for defects in this film has been checked against measurements. Against six measured amorphous oxides with Sn or Mg, HSE06's gaps were on average 31% too narrow, and HISS's and DD-PBE0's 12 and 15% off (root mean squares). What follows is of the same method in oxides of In, Ga and Zn alone. We found no measurement of single hops in a film, or of H⁻'s, so only H⁺'s long-range diffusion was tested. For H⁺ in crystalline In₂O₃, HSE06's diffusivity at 450 °C was 6 times the measured one, within our bar of 30 times, but its activation energy was 44% (0.21 eV) too high, which misses our bar of 25%. In amorphous InGaZnO₄, HSE06's diffusivity (a geometric mean of eight cells) was off from four measured ones by a factor of 12 (from the logarithms' root mean square), within the bar of 30, being about 12 times too low at 100 °C and 19 times too high at 400. Its activation energy was 54% (0.44 eV) over the slope through those four, which misses the bar of 25%, and the other methods' were 46 to 68% over. The search was widened after the first comparison, in which HSE06 had a factor of 14 and 61%. The four are from one study, by way of a later paper's figure, of films rich in H whose ratio we took to be 1:1:1, and don't lie on one line: deuterium's slope up to 200 °C is 0.89 eV, and H's from 300 °C is 1.29. In crystalline ZnO, where we set no bar as measured slopes disagree, HSE06's diffusivity at 300 °C was about 85 times two measured ones, which traps may lower. Models of films' anneals and transistors' drift that were built on like calculations have missed their tests against measurements.", "cell": {"atoms": "In50 Mg10 O85", "side_Å": 12.35, "film's_density_g/cm³": 6.47}, "site": "cell 6, site 125, an O that was chosen at random, apart from its cell's others", "charges": [{"charge": "+1", "start": {"hydrogen_is": "a hydroxyl", "hydrogen": [{"nearest_O_Å": 0.973, "next_O_Å": 2.53, "between_those_O_Å": 3.5, "nearest_O's_metals": "In at 2.18 Å (5 O), In at 2.30 Å (6 O), In at 2.36 Å (6 O)", "Bader_charge_e": 0.6}]}, "search": "19 relaxations at neighbouring places, 38 NEBs and 36 saddles", "hops": [{"hop": "the proton moves to another O", "saddles_on_the_way": 1, "H_moves_Å": [1.43], "film's_change": {"furthest_move": "O by 0.30 Å"}, "saddle": {"its_unstable_mode_moves_most": "H", "hydrogen": [{"nearest_O_Å": 1.246, "next_O_Å": 1.26, "between_those_O_Å": 2.49, "nearest_O's_metals": "In at 2.12 Å (5 O), In at 2.20 Å (6 O), In at 2.53 Å (6 O)", "Bader_charge_e": 0.61}], "atoms_within_3.5_Å_of_the_moving_H_xyz": "H 0.00 0.00 0.00; O 0.09 -0.20 -1.23; O 0.05 -0.06 1.26; In -0.74 -2.24 -1.05; In 2.14 -0.36 1.61; In 1.99 0.55 -1.79; O -1.81 2.14 0.53; O -2.50 -1.41 -0.05; O 1.52 2.48 -0.55; O 2.92 -0.68 -0.32; In -0.86 1.68 2.38; In -1.74 -1.59 1.98; O -0.45 -3.05 1.08", "imaginary_wavenumber_cm⁻¹": 1169}, "end": {"hydrogen_is": "a hydroxyl", "hydrogen": [{"nearest_O_Å": 0.985, "next_O_Å": 2.0, "between_those_O_Å": 2.92, "nearest_O's_metals": "In at 2.18 Å (5 O), In at 2.29 Å (6 O), In at 2.57 Å (6 O)", "Bader_charge_e": 0.61}]}, "end_over_the_start_eV": {"r²SCAN": 0.06, "HSE06": 0.04, "DD-PBE0": 0.04, "HISS": 0.07, "HSE06, relaxed": 0.05}, "barrier_eV": {"r²SCAN": 0.44, "HSE06": 0.5, "DD-PBE0": 0.51, "HISS": 0.65, "HSE06, relaxed": 0.52}, "barrier's_range_across_methods": {"eV": 0.21, "percent_of_their_mean": 40}, "zero-point_change_eV": -0.14, "rates": {"100 °C": {"prefactor_THz": 1200.0, "log10_of_the_rate_per_second": {"r²SCAN": 9.1, "HSE06": 8.3, "DD-PBE0": 8.1, "HISS": 6.3, "HSE06, relaxed": 8.1}, "range_in_decades": 2.9, "H's_rate_over_D's": 6.4}, "250 °C": {"prefactor_THz": 230.0, "log10_of_the_rate_per_second": {"r²SCAN": 10.1, "HSE06": 9.5, "DD-PBE0": 9.4, "HISS": 8.1, "HSE06, relaxed": 9.4}, "range_in_decades": 2.0, "H's_rate_over_D's": 3.5}, "400 °C": {"prefactor_THz": 100.0, "log10_of_the_rate_per_second": {"r²SCAN": 10.7, "HSE06": 10.2, "DD-PBE0": 10.2, "HISS": 9.1, "HSE06, relaxed": 10.1}, "range_in_decades": 1.6, "H's_rate_over_D's": 2.7}}}, {"hop": "the proton moves to another O", "saddles_on_the_way": 3, "H_moves_Å": [1.73], "film's_change": {"furthest_move": "O by 0.93 Å", "move_over_0.5_Å": "3 O, 2 In and 1 Mg", "bonds_broken": "3 In–O and 1 Mg–O", "bonds_made": "3 In–O and 2 Mg–O"}, "saddle": {"its_unstable_mode_moves_most": "H", "hydrogen": [{"nearest_O_Å": 1.24, "next_O_Å": 1.26, "between_those_O_Å": 2.49, "nearest_O's_metals": "In at 2.21 Å (5 O), In at 2.22 Å (6 O), In at 2.25 Å (6 O)", "Bader_charge_e": 0.62}], "atoms_within_3.5_Å_of_the_moving_H_xyz": "H 0.00 0.00 0.00; O -0.23 -1.07 -0.58; O 0.45 1.05 0.53; In 1.92 -1.33 -1.03; In -1.38 2.26 0.74; O -2.04 1.79 -1.14; O -0.88 -1.66 2.29; In 1.73 2.31 -0.69; In -1.25 -2.81 0.35; O 2.58 0.58 -1.65; O 2.13 -2.21 0.86; In -1.11 -1.45 -2.62; O -2.66 0.73 1.68; In 1.20 -1.68 2.68; O -0.25 0.21 -3.43"}, "end": {"hydrogen_is": "a hydroxyl", "hydrogen": [{"nearest_O_Å": 0.996, "next_O_Å": 1.8, "between_those_O_Å": 2.79, "nearest_O's_metals": "In at 2.19 Å (6 O), In at 2.24 Å (6 O), In at 2.52 Å (5 O)", "Bader_charge_e": 0.62}]}, "end_over_the_start_eV": {"r²SCAN": 0.22, "HSE06": 0.33, "DD-PBE0": 0.34, "HISS": 0.54, "HSE06, relaxed": 0.36}, "barrier_eV": {"r²SCAN": 0.47, "HSE06": 0.64, "DD-PBE0": 0.65, "HISS": 0.95, "HSE06, relaxed": 0.67}, "barrier's_range_across_methods": {"eV": 0.49, "percent_of_their_mean": 72}, "notes": ["It has no rates, as the start or the saddle has another imaginary mode, or the saddle none."]}, {"hop": "the proton moves to another O", "saddles_on_the_way": 2, "H_moves_Å": [1.15], "film's_change": {"furthest_move": "Mg by 0.68 Å", "move_over_0.5_Å": "1 Mg", "bonds_broken": "1 Mg–O", "bonds_made": "1 Mg–O"}, "saddle": {"its_unstable_mode_moves_most": "H", "hydrogen": [{"nearest_O_Å": 1.249, "next_O_Å": 1.3, "between_those_O_Å": 2.55, "nearest_O's_metals": "In at 2.16 Å (5 O), In at 2.21 Å (5 O), In at 2.34 Å (6 O)", "Bader_charge_e": 0.61}], "atoms_within_3.5_Å_of_the_moving_H_xyz": "H 0.00 0.00 0.00; O 0.61 -0.75 -0.79; O -0.69 0.78 0.78; O 0.79 -1.14 2.33; In 0.33 2.76 0.19; O 2.28 1.63 0.03; O -0.40 2.32 -1.64; In 0.03 -2.85 -0.37; In -2.65 -0.29 1.10; In 2.68 -0.26 -1.16; O -1.74 -2.28 0.61; In -0.06 0.72 2.96; In -2.32 1.58 -1.63; In 0.28 -0.99 -3.09; O -3.35 -0.11 -0.87", "imaginary_wavenumber_cm⁻¹": 1297}, "end": {"hydrogen_is": "a hydroxyl", "hydrogen": [{"nearest_O_Å": 0.986, "next_O_Å": 2.11, "between_those_O_Å": 3.08, "nearest_O's_metals": "In at 2.29 Å (6 O), In at 2.29 Å (6 O), In at 2.41 Å (6 O), Mg at 2.64 Å (6 O)", "Bader_charge_e": 0.62}]}, "end_over_the_start_eV": {"r²SCAN": 0.27, "HSE06": 0.27, "DD-PBE0": 0.27, "HISS": 0.31, "HSE06, relaxed": 0.3}, "barrier_eV": {"r²SCAN": 0.73, "HSE06": 0.8, "DD-PBE0": 0.81, "HISS": 0.94, "HSE06, relaxed": 0.82}, "barrier's_range_across_methods": {"eV": 0.2, "percent_of_their_mean": 25}, "zero-point_change_eV": -0.13, "rates": {"100 °C": {"prefactor_THz": 800.0, "log10_of_the_rate_per_second": {"r²SCAN": 5.0, "HSE06": 4.2, "DD-PBE0": 4.0, "HISS": 2.2, "HSE06, relaxed": 3.8}, "range_in_decades": 2.8, "H's_rate_over_D's": 8.1}, "250 °C": {"prefactor_THz": 130.0, "log10_of_the_rate_per_second": {"r²SCAN": 7.0, "HSE06": 6.4, "DD-PBE0": 6.3, "HISS": 5.1, "HSE06, relaxed": 6.2}, "range_in_decades": 2.0, "H's_rate_over_D's": 3.8}, "400 °C": {"prefactor_THz": 54.0, "log10_of_the_rate_per_second": {"r²SCAN": 8.2, "HSE06": 7.8, "DD-PBE0": 7.7, "HISS": 6.7, "HSE06, relaxed": 7.6}, "range_in_decades": 1.5, "H's_rate_over_D's": 2.8}}}]}, {"charge": "−1", "start": {"hydrogen_is": "H on metal", "hydrogen": [{"nearest_O_Å": 2.405, "its_metals": "In at 1.90 Å (4 O), In at 1.97 Å (5 O), In at 2.29 Å (5 O)", "Bader_charge_e": -0.46}]}, "search": "43 relaxations at neighbouring places, 19 NEBs and 26 saddles", "ionising": "It can give electrons to the conduction band, as it becomes a hydroxyl. In r²SCAN the lowest such way found has its top 0.60 eV over the start. That is only an upper bound, and has no rate, since the band lies well over its true edge at this k-point.", "hops": [{"hop": "from H on metal to a hydroxyl", "saddles_on_the_way": 2, "H_moves_Å": [2.51], "film's_change": {"furthest_move": "O by 0.84 Å", "move_over_0.5_Å": "3 O, 2 In and 1 Mg", "bonds_broken": "5 In–O", "bonds_made": "3 In–O and 1 Mg–O"}, "saddle": {"its_unstable_mode_moves_most": "H", "hydrogen": [{"nearest_O_Å": 1.604, "its_metals": "In at 1.78 Å (3 O), In at 2.43 Å (5 O)", "Bader_charge_e": -0.08}], "atoms_within_3.5_Å_of_the_moving_H_xyz": "H 0.00 0.00 0.00; O 0.77 1.20 0.73; In -1.13 -1.20 -0.67; In 0.11 2.00 -1.37; O 1.55 0.60 -2.02; O -1.15 -1.13 2.19; O 1.74 -1.71 1.49; In -0.86 2.34 1.62; In 2.16 0.25 2.11; O -1.70 2.49 -0.40; O -1.21 -1.10 -2.79; O -1.00 -3.25 -0.03; In -0.05 -2.83 1.89; In 2.61 -2.16 -0.26; O -3.26 -0.89 -0.50; O -2.88 1.03 1.69", "imaginary_wavenumber_cm⁻¹": 356}, "end": {"hydrogen_is": "a hydroxyl", "hydrogen": [{"nearest_O_Å": 0.978, "next_O_Å": 1.9, "between_those_O_Å": 2.7, "nearest_O's_metals": "In at 2.15 Å (6 O), In at 2.20 Å (6 O), Mg at 2.60 Å (5 O)", "Bader_charge_e": 0.58}], "trapped_electrons": {"of_the_highest_filled_level": "In with 3 O has 24% (and gains 0.80 e)"}}, "end_over_the_start_eV": {"r²SCAN": -0.64, "HSE06": -0.78, "DD-PBE0": -0.75, "HISS": -0.65, "HSE06, relaxed": -0.81}, "barrier_eV": {"r²SCAN": 0.54, "HSE06": 0.5, "DD-PBE0": 0.5, "HISS": 0.55}, "barrier's_range_across_methods": {"eV": 0.05, "percent_of_their_mean": 9}, "zero-point_change_eV": -0.06, "rates": {"100 °C": {"prefactor_THz": 220.0, "log10_of_the_rate_per_second": {"HSE06": 7.6, "DD-PBE0": 7.5, "HISS": 7.0}, "range_in_decades": 0.6, "H's_rate_over_D's": 1.5}, "250 °C": {"prefactor_THz": 160.0, "log10_of_the_rate_per_second": {"HSE06": 9.4, "DD-PBE0": 9.4, "HISS": 9.0}, "range_in_decades": 0.5, "H's_rate_over_D's": 1.3}, "400 °C": {"prefactor_THz": 140.0, "log10_of_the_rate_per_second": {"HSE06": 10.4, "DD-PBE0": 10.4, "HISS": 10.1}, "range_in_decades": 0.4, "H's_rate_over_D's": 1.2}}, "notes": ["At the saddle, in r²SCAN, the highest filled level lies over the conduction edge or within 0.3 eV of it, so in a larger cell the band may take its electrons.", "At the saddle, relaxing in HSE06 led to another structure, with a move of 0.6 Å, so that has no value.", "At the end, in r²SCAN, HSE06 and relaxed HSE06, the highest filled level lies over the conduction edge or within 0.3 eV of it, so in a larger cell the band may take its electrons."]}, {"hop": "H moves among the metals", "saddles_on_the_way": 1, "H_moves_Å": [1.88], "film's_change": {"furthest_move": "O by 1.52 Å", "move_over_0.5_Å": "4 O and 1 Mg", "bonds_broken": "3 In–O", "bonds_made": "4 In–O and 1 Mg–O"}, "saddle": {"its_unstable_mode_moves_most": "O", "hydrogen": [{"nearest_O_Å": 2.416, "its_metals": "In at 1.80 Å (4 O), In at 1.97 Å (5 O), In at 2.44 Å (4 O)", "Bader_charge_e": -0.42}], "moving_O's_metals": "In at 2.07 Å (5 O), Mg at 2.16 Å (6 O), In at 2.23 Å (6 O), In at 2.59 Å (6 O)", "atoms_within_3.5_Å_of_the_moving_O_xyz": "O 0.00 0.00 0.00; In 0.55 -1.10 1.66; Mg -1.87 -0.72 -0.80; In 1.41 1.72 0.23; H 2.06 -1.44 0.45; In -1.86 1.16 1.39; O -1.92 -0.99 1.51; O 0.49 2.02 -1.72; O -2.45 1.26 -0.70; O -0.21 2.56 1.35; O 1.78 0.71 2.43; In 0.12 0.48 -3.08; O 3.15 0.67 -0.22; In 2.30 -1.97 -1.26; O -1.39 -0.94 -2.85; O -2.01 -2.70 -0.81", "imaginary_wavenumber_cm⁻¹": 81}, "end": {"hydrogen_is": "H on metal", "hydrogen": [{"nearest_O_Å": 2.266, "its_metals": "In at 1.73 Å (4 O), In at 2.07 Å (5 O)", "Bader_charge_e": -0.37}]}, "end_over_the_start_eV": {"r²SCAN": 0.51, "HSE06": 0.44, "DD-PBE0": 0.44, "HISS": 0.35, "HSE06, relaxed": 0.43}, "barrier_eV": {"r²SCAN": 0.73, "HSE06": 0.64, "DD-PBE0": 0.64, "HISS": 0.55, "HSE06, relaxed": 0.64}, "barrier's_range_across_methods": {"eV": 0.18, "percent_of_their_mean": 28}, "zero-point_change_eV": 0.02, "rates": {"100 °C": {"prefactor_THz": 4.6, "log10_of_the_rate_per_second": {"r²SCAN": 2.8, "HSE06": 4.0, "DD-PBE0": 4.0, "HISS": 5.2, "HSE06, relaxed": 4.0}, "range_in_decades": 2.4, "H's_rate_over_D's": 1.0}, "250 °C": {"prefactor_THz": 5.5, "log10_of_the_rate_per_second": {"r²SCAN": 5.7, "HSE06": 6.5, "DD-PBE0": 6.6, "HISS": 7.4, "HSE06, relaxed": 6.6}, "range_in_decades": 1.7, "H's_rate_over_D's": 1.0}, "400 °C": {"prefactor_THz": 6.0, "log10_of_the_rate_per_second": {"r²SCAN": 7.3, "HSE06": 7.9, "DD-PBE0": 8.0, "HISS": 8.7, "HSE06, relaxed": 8.0}, "range_in_decades": 1.3, "H's_rate_over_D's": 1.0}}}]}], "note_on_the_runs": "A run of rough relaxations has up to four, with the time of all and the steps of the longest.", "run_times": ["rough r²SCAN relaxations of a search, in our DFT code, 17 runs (146 atoms): 238 to 1,488 s each on 4 vCPUs (AMD EPYC, Intel Xeon).", "rough r²SCAN bands, with their saddles and descents, in our DFT code, 57 runs (146 atoms): 131 to 5,199 s each on 4 vCPUs (AMD EPYC, Intel Xeon).", "r²SCAN saddle search and single point, in our DFT code, 6 runs (146 atoms): 163 to 424 s each on 8 vCPUs (AMD EPYC, Intel Xeon).", "single points in HSE06, DD-PBE0, HISS, with the search for lower states, in our DFT code, 10 runs (146 atoms): 35 to 53 s each on one H100.", "HSE06 saddle search and single point, in our DFT code, 5 runs (146 atoms): 29 to 46 s each on one H100.", "r²SCAN relaxation and single point, in our DFT code, 5 runs (146 atoms): 144 to 186 s each on 8 vCPUs (AMD EPYC).", "HSE06 relaxation and single point, in our DFT code, 5 runs (146 atoms): 20 to 29 s each on one H100.", "the whole cell's rough r²SCAN force constants, by finite differences, in our DFT code, 8 runs (146 atoms): 138 to 150 s each on one H100.", "single points in r²SCAN, HSE06, DD-PBE0, HISS, with the search for lower states, in our DFT code, 2 runs (146 atoms): 50 s each on one H100."]}